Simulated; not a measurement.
{"material": "amorphous SiO₂/largely crystalline HfO₂ with an oxide layer of 75% Nb and 25% Li", "family": "dipole layers between amorphous silica and largely crystalline hafnia", "design": {"dopant": "Li", "codopant": "Nb", "share": 75}, "added_cations_1e14_per_cm2": {"Li": 1.81, "Nb": 5.44}, "method": "Learned potentials made this structure. NEP89 quenched the two films, and PET-MAD relaxed them, and then, with every mass set to 25 u, melted the middle of the stack at 5000 K, held it at 3200 K for 4.5 ps, cooled it to 1400 K in 9 ps and then to 100 K, and relaxed it. r²SCAN at 500 eV (PAW, Γ point, dipole correction) then relaxed it for up to 12 steps, towards 0.12 eV/Å. Atoms tagged 0 stayed where the potentials put them, and those tagged 2 moved as one body. The undoped stacks' and crystalline oxides' values were calculated beforehand in the DFT code, with the same PAW files. A threshold shift is the vacuum step of a blank, which is the same stack with a layer of HfO₂, less this stack's.", "check_against_measurements": "This method missed its check: for six elements, differences between mean shifts were 0.32 V off, where 0.25 was allowed and predicting no change gives 0.44. That supports a large change's direction, and not its size. The other quantities are unchecked. No measured shift was compared for Li. No measured shift was compared for Nb.", "limits": "There is no silicon channel, gate metal or fixed charge, and the layer was put at the interface by hand. The potentials have no explicit long-range electrostatics. PET-MAD's energies favour large dipoles more than r²SCAN's do, so it probably exaggerates differences between layers. The slab's free faces can set its gap. The melt's height is fixed by an assumed volume for each oxide, which the added thickness mostly repeats.", "note": "This is one small glass. Its step scatters from glass to glass by 0.6 to 1.2 V, depending on the layer, so only the mean of many is a prediction. A state's shares are as the DFT code divides it among the atoms, and another division would give other shares.", "zero_of_the_shifts": "The blank only adds HfO₂ to HfO₂, which should shift nothing, yet its vacuum step lies 0.26 ± 0.05 V from that of the stack with no layer, for an unknown cause. So the zero of these shifts is unsure by about that much, and those from the blank were mostly more negative than the measured ones.", "threshold_shift_of_all_cells_V": {"mean": -0.38, "standard_error": 0.066, "cells": 128, "mean_from_the_stack_with_no_layer": -0.116}, "r2SCAN": {"vacuum_step_hafnia_less_silica_eV": 0.682, "slab_gap_eV": 3.403, "highest_filled_state_shares": {"O": 0.95, "Si": 0.0, "Hf": 0.04, "Nb": 0.0, "Li": 0.0}, "lowest_empty_state_shares": {"O": 0.3, "Si": 0.01, "Hf": 0.03, "Nb": 0.66, "Li": 0.0}, "threshold_shift_V": -1.972, "largest_force_left_eV_per_angstrom": 0.119, "dopants": {"Li": {"effective_coordination_number": 3.22, "oxygen_bond_angstrom": 1.993, "share_of_its_oxygens_on_Si": 0.71, "share_of_its_oxygens_on_Hf": 0.14}, "Nb": {"effective_coordination_number": 4.91, "oxygen_bond_angstrom": 1.939, "share_of_its_oxygens_on_Si": 0.15, "share_of_its_oxygens_on_Hf": 0.58}}, "Si_O_Si_bridges": 46, "oxygens_on_one_Si": 4, "O_O_bonds": 0}, "structure_from_the_learned_potentials": {"cell_angstrom": [10.5, 10.5, 29.0], "elements": "O Si O Si O O O Si Si Si Si O O O O O O O Si O O O O O O O O Si Si O O O Si Si Si Si O O O O O Si O Si Si O O Si O O O Si Si Si O O Si O O O O O O O O O O Si Si O O Si O O O Hf Hf O O O O Hf Hf O O Hf O O O Hf Hf O Hf O O O O O O Hf Hf Hf O Hf Hf O O O O O O O O O Hf Hf Hf O O O O Hf Hf O O O Hf O O Hf O Hf Hf O Hf O O O O Hf O O O O O O O O Nb Li Nb Nb Nb O O O O O O O O Nb Nb O O Li O O", "tags": "000111001000100001110011001000101100001100001110000111111100111110111110122111221122221221111121112222111211111111122221222222111121212122122222111111111111111111111111", "positions_angstrom": [[5.39, 8.342, 5.684], [2.246, 3.444, 5.767], [2.34, 6.485, 7.752], [2.259, 9.653, 12.662], [9.186, 5.153, 10.542], [6.417, 9.82, 13.249], [1.194, 2.421, 5.05], [0.856, 8.887, 6.266], [8.054, 4.235, 9.85], [4.861, 2.137, 6.382], [2.404, 6.354, 6.122], [0.125, 1.775, 7.375], [9.697, 9.31, 10.111], [1.341, 10.381, 5.828], [5.27, 7.155, 7.999], [6.27, 3.005, 6.394], [5.158, 4.375, 8.242], [3.263, 3.737, 9.822], [1.5, 1.476, 11.034], [4.441, 6.515, 11.514], [3.773, 2.955, 5.475], [7.704, 4.504, 8.278], [8.791, 10.021, 12.471], [3.896, 4.24, 12.28], [3.962, 6.274, 5.754], [1.108, 8.76, 7.863], [2.59, 7.871, 9.944], [6.443, 4.4, 7.247], [5.823, 9.786, 6.297], [7.312, 9.922, 5.708], [7.266, 10.34, 10.404], [1.628, 7.661, 5.528], [4.194, 5.729, 12.949], [6.796, 2.616, 10.941], [0.986, 2.712, 8.355], [5.941, 8.342, 8.855], [6.418, 5.698, 6.255], [5.719, 9.681, 7.926], [1.845, 0.282, 16.527], [2.559, 0.419, 11.644], [4.353, 1.982, 7.933], [0.433, 1.247, 5.871], [5.031, 0.62, 5.824], [8.786, 10.09, 6.261], [10.097, 9.92, 11.565], [5.064, 8.677, 10.167], [3.467, 8.668, 12.301], [1.553, 7.498, 8.765], [9.752, 8.802, 5.998], [9.444, 0.815, 5.409], [1.853, 4.984, 5.432], [2.638, 4.079, 11.284], [0.205, 5.232, 9.981], [3.852, 7.894, 10.963], [0.02, 0.963, 11.36], [1.721, 2.864, 11.775], [7.305, 0.032, 12.125], [8.151, 2.586, 9.994], [0.121, 3.906, 9.002], [8.699, 10.322, 7.876], [7.532, 8.2, 9.035], [6.771, 4.266, 10.925], [6.952, 1.638, 12.199], [0.264, 6.676, 9.263], [1.639, 1.686, 9.434], [2.088, 3.343, 7.366], [1.499, 5.22, 10.965], [8.34, 9.61, 9.313], [4.525, 3.145, 9.066], [5.422, 2.227, 10.12], [5.351, 5.93, 14.051], [5.295, 6.881, 6.397], [3.446, 4.126, 20.122], [7.674, 0.619, 23.946], [7.346, 9.369, 22.133], [4.463, 5.955, 19.791], [9.933, 8.932, 16.602], [0.642, 7.676, 20.304], [10.114, 0.624, 23.895], [4.817, 9.376, 21.936], [5.303, 6.59, 18.015], [1.902, 4.036, 18.702], [0.983, 4.119, 22.421], [2.423, 4.118, 23.948], [4.864, 7.624, 23.895], [8.819, 5.869, 23.522], [6.536, 7.898, 16.128], [7.674, 4.119, 23.95], [2.096, 2.369, 22.134], [9.758, 2.302, 19.829], [7.076, 7.696, 18.383], [1.203, 7.919, 16.52], [7.107, 0.622, 18.512], [3.418, 0.574, 19.925], [2.424, 0.618, 23.948], [0.6, 2.317, 18.366], [0.484, 9.47, 18.368], [0.678, 0.609, 20.307], [7.346, 2.371, 22.134], [3.568, 5.869, 23.523], [3.569, 9.368, 23.521], [6.233, 4.121, 22.423], [8.828, 4.292, 16.836], [9.447, 5.866, 19.953], [9.708, 9.406, 19.906], [2.096, 9.369, 22.133], [3.779, 7.477, 15.946], [8.464, 9.43, 18.042], [0.211, 5.994, 18.412], [8.618, 3.994, 19.974], [0.647, 4.104, 20.302], [5.954, 4.2, 19.995], [5.93, 0.667, 20.28], [1.958, 3.062, 14.419], [4.54, 2.396, 19.785], [0.982, 0.619, 22.422], [8.82, 2.37, 23.523], [10.114, 4.125, 23.892], [10.068, 2.376, 21.938], [5.935, 7.594, 20.264], [7.674, 7.619, 23.947], [0.983, 7.62, 22.42], [8.819, 9.369, 23.522], [2.423, 7.618, 23.946], [10.067, 9.378, 21.936], [10.067, 5.878, 21.936], [4.52, 9.354, 19.83], [2.82, 5.872, 18.467], [8.584, 0.583, 20.035], [1.814, 7.601, 18.625], [2.096, 5.868, 22.133], [1.9, 0.714, 18.511], [6.233, 7.619, 22.422], [3.094, 2.428, 18.285], [6.232, 0.619, 22.421], [8.695, 9.452, 15.135], [7.346, 5.868, 22.136], [10.114, 7.624, 23.892], [3.344, 7.694, 20.095], [3.568, 2.368, 23.523], [4.818, 2.375, 21.939], [4.864, 4.123, 23.894], [4.864, 0.621, 23.894], [4.817, 5.878, 21.938], [3.734, 4.803, 15.914], [0.8, 9.066, 12.19], [5.894, 9.421, 18.399], [7.747, 5.788, 18.69], [10.027, 5.552, 16.542], [5.28, 0.389, 9.503], [1.983, 4.724, 14.953], [3.062, 9.231, 16.0], [7.234, 3.893, 18.323], [2.742, 5.983, 13.636], [3.116, 9.228, 18.078], [1.258, 4.494, 16.765], [5.893, 2.338, 18.278], [4.651, 9.933, 15.542], [8.565, 7.724, 19.948], [0.168, 5.489, 14.764], [9.025, 7.195, 16.762], [5.113, 6.006, 16.061], [6.766, 9.564, 15.257], [6.913, 0.452, 16.396], [8.342, 2.283, 18.232], [1.97, 1.294, 14.982], [6.293, 4.64, 16.78], [2.228, 9.929, 14.22]]}, "structure_after_r2SCAN": {"cell_angstrom": [10.5, 10.5, 29.0], "elements": "O Si O Si O O O Si Si Si Si O O O O O O O Si O O O O O O O O Si Si O O O Si Si Si Si O O O O O Si O Si Si O O Si O O O Si Si Si O O Si O O O O O O O O O O Si Si O O Si O O O Hf Hf O O O O Hf Hf O O Hf O O O Hf Hf O Hf O O O O O O Hf Hf Hf O Hf Hf O O O O O O O O O Hf Hf Hf O O O O Hf Hf O O O Hf O O Hf O Hf Hf O Hf O O O O Hf O O O O O O O O Nb Li Nb Nb Nb O O O O O O O O Nb Nb O O Li O O", "tags": "000111001000100001110011001000101100001100001110000111111100111110111110122111221122221221111121112222111211111111122221222222111121212122122222111111111111111111111111", "positions_angstrom": [[5.39, 8.342, 5.684], [2.246, 3.444, 5.767], [2.34, 6.485, 7.752], [2.184, 9.638, 12.583], [9.186, 5.167, 10.542], [6.187, 9.977, 13.12], [1.194, 2.421, 5.05], [0.856, 8.887, 6.266], [8.075, 4.241, 9.841], [4.861, 2.137, 6.382], [2.404, 6.354, 6.122], [0.125, 1.775, 7.375], [9.681, 9.29, 10.079], [1.341, 10.381, 5.828], [5.27, 7.155, 7.999], [6.27, 3.005, 6.394], [5.158, 4.375, 8.242], [3.338, 3.688, 9.919], [1.488, 1.389, 10.994], [4.33, 6.496, 11.428], [3.773, 2.955, 5.475], [7.704, 4.504, 8.278], [8.722, 9.888, 12.441], [3.796, 4.309, 12.438], [3.962, 6.274, 5.754], [1.108, 8.76, 7.863], [2.58, 7.94, 9.919], [6.443, 4.4, 7.247], [5.823, 9.786, 6.297], [7.312, 9.922, 5.708], [7.254, 10.368, 10.377], [1.628, 7.661, 5.528], [3.981, 5.884, 12.933], [6.871, 2.595, 10.918], [0.986, 2.712, 8.355], [5.941, 8.342, 8.855], [6.418, 5.698, 6.255], [5.719, 9.681, 7.926], [1.288, 0.78, 16.332], [2.546, 0.255, 11.412], [4.353, 1.982, 7.933], [0.433, 1.247, 5.871], [5.031, 0.62, 5.824], [8.786, 10.09, 6.261], [10.056, 9.835, 11.563], [5.062, 8.688, 10.167], [3.439, 8.661, 12.341], [1.553, 7.498, 8.765], [9.752, 8.802, 5.998], [9.444, 0.815, 5.409], [1.853, 4.984, 5.432], [2.642, 4.002, 11.367], [0.21, 5.21, 10.003], [3.822, 7.932, 10.964], [0.016, 0.884, 11.392], [1.817, 2.706, 11.82], [7.283, 0.039, 12.127], [8.217, 2.597, 9.958], [0.121, 3.906, 9.002], [8.699, 10.322, 7.876], [7.528, 8.203, 9.02], [6.791, 4.24, 10.9], [7.108, 1.676, 12.194], [0.297, 6.653, 9.29], [1.614, 1.684, 9.415], [2.088, 3.343, 7.366], [1.472, 5.094, 11.0], [8.322, 9.62, 9.311], [4.564, 3.125, 9.089], [5.496, 2.188, 10.099], [5.057, 6.281, 14.048], [5.295, 6.881, 6.397], [2.868, 4.704, 19.999], [7.054, 1.226, 23.828], [6.726, 9.976, 22.014], [3.883, 6.54, 19.686], [9.468, 9.564, 16.469], [0.043, 8.236, 20.172], [9.494, 1.231, 23.777], [4.197, 9.982, 21.818], [4.776, 7.126, 17.911], [1.347, 4.628, 18.574], [0.363, 4.726, 22.303], [1.803, 4.725, 23.83], [4.244, 8.231, 23.776], [8.199, 6.476, 23.403], [6.103, 8.478, 16.103], [7.054, 4.726, 23.832], [1.476, 2.976, 22.015], [9.197, 2.903, 19.707], [6.515, 8.292, 18.326], [0.77, 8.512, 16.389], [6.543, 1.227, 18.394], [2.812, 1.158, 19.77], [1.804, 1.225, 23.829], [0.039, 2.904, 18.224], [-0.008, 10.034, 18.268], [0.09, 1.218, 20.163], [6.726, 2.978, 22.016], [2.948, 6.476, 23.404], [2.949, 9.975, 23.403], [5.613, 4.728, 22.304], [8.378, 4.9, 16.699], [8.923, 6.484, 19.808], [9.15, 10.01, 19.776], [1.476, 9.976, 22.015], [3.314, 7.974, 15.789], [7.965, 9.999, 17.912], [-0.303, 6.584, 18.25], [8.052, 4.604, 19.869], [0.064, 4.718, 20.161], [5.392, 4.823, 19.87], [5.32, 1.263, 20.16], [1.38, 3.537, 14.27], [3.953, 2.97, 19.66], [0.362, 1.226, 22.304], [8.2, 2.977, 23.405], [9.494, 4.732, 23.773], [9.448, 2.983, 21.819], [5.34, 8.185, 20.144], [7.054, 8.226, 23.829], [0.364, 8.226, 22.301], [8.199, 9.976, 23.404], [1.803, 8.225, 23.827], [9.448, 9.985, 21.817], [9.447, 6.485, 21.818], [3.952, 9.958, 19.72], [2.286, 6.456, 18.342], [8.005, 1.179, 19.903], [1.267, 8.176, 18.52], [1.476, 6.475, 22.015], [1.328, 1.312, 18.342], [5.613, 8.226, 22.303], [2.538, 3.013, 18.134], [5.613, 1.226, 22.303], [8.225, 10.156, 15.053], [6.726, 6.475, 22.017], [9.495, 8.231, 23.774], [2.759, 8.294, 19.976], [2.949, 2.975, 23.405], [4.198, 2.982, 21.821], [4.244, 4.73, 23.776], [4.244, 1.228, 23.775], [4.197, 6.485, 21.819], [3.243, 5.267, 15.833], [0.766, 8.948, 12.117], [5.361, 10.02, 18.311], [7.262, 6.408, 18.527], [9.565, 6.143, 16.351], [5.262, 0.302, 9.649], [1.494, 5.198, 14.793], [2.602, 9.721, 15.925], [6.704, 4.489, 18.268], [2.475, 6.227, 13.418], [2.635, 9.79, 17.939], [0.781, 5.063, 16.612], [5.346, 2.934, 18.194], [4.204, 10.422, 15.379], [7.994, 8.332, 19.858], [-0.237, 6.036, 14.554], [8.634, 7.8, 16.506], [4.597, 6.469, 16.005], [6.279, 10.1, 15.212], [6.371, 1.039, 16.303], [7.799, 2.893, 18.108], [1.44, 1.733, 14.744], [5.822, 5.164, 16.689], [1.933, 10.234, 14.026]]}, "run_times": ["melt and quench of 2 cells with the learned potential PET-MAD, 64 runs (168 atoms): 2,368 to 6,025 s each on 4 vCPUs (AMD EPYC, Intel Xeon).", "r²SCAN relaxation, 128 runs (168 atoms): 86 to 1,017 s each on 16 vCPUs (AMD EPYC, Intel Xeon).", "HSE06 single point, 4 runs (168 atoms): 381 to 480 s each on 16 vCPUs (AMD EPYC)."]}